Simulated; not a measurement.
{"formula": "Mn5SnO12", "space_group": "C2/m", "property": "lattice thermal conductivity", "of": {"temperature_K": 300}, "method": {"name": "the phonons' Boltzmann equation with three-phonon, four-phonon and isotope scattering but none by spins, and wave-like tunnelling between branches, on forces from r²SCAN+U+rVV10", "program": "The DFT code, phono3py 4.13 and FourPhonon 1.3, with our own scripts for the force constants", "known_error": "In our test of r²SCAN+rVV10 near 300 K on 14 crystals of layers or chains, and none of molecules, it was typically a factor of 1.4 from the measured value, and mostly too high. None of those was a metal or a magnet, or held hydrogen."}, "notes": ["The conductivity is a mean over directions, for the perfect lattice as it is at 0 K, whether or not that survives to this temperature.", "The force constants were fitted to the forces in 78 randomly displaced supercells, with Born charges found by perturbation theory with PBEsol+U, on the crystal as relaxed in that, with a U of 3.9 eV on Mn.", "Across weak bonds the value is the least sure: in three layered crystals, other random supercells moved it by 11 to 24%, and the ratio of the best direction to the worst by up to 37%.", "The forces are those of the ferromagnetic state that was calculated, at 0 K. Heat that the spins carry is left out, and so is their scattering of phonons. That scattering would lower the lattice's part, above all where the spins are disordered. In our test at 300 K, MnF₂, MnO and MnTe, and NiO and Fe₂O₃ with a U, came out at 0.7 to 1.4 times their measured conductivities, but Cr₂O₃ at 3.4 times.", "The strongest bonds set the cubic forces' share, which says little of a loosely held atom.", "The carriers' medians are weighted by the heat that each mode carries, and that of the free path needn't be the product of the other two. These medians follow whichever modes still carry the heat, so more scattering can raise them.", "The carriers' speed along a direction is only its part that way, and the figures that name no direction are of the mean.", "Branches are counted from the lowest at each wavevector.", "The phonons' mesh has 350 wavevectors, and a listed mode's share of the heat is that of all its equivalent wavevectors together. The modes nearest Γ also stand for the longer waves that the mesh misses, so their shares, and those of the lowest frequencies, depend on the mesh.", "Tunnelling between branches is in the conductivity, and is left out of the shares of the heat and of the medians.", "This cell is nearly made up of copies of a smaller one, whose branches it folds together, so tunnelling's share isn't settled. In our test, on structures that a learned potential relaxed and with its forces, practically pure MgO, Si and AlN in cells of 16 to 64 atoms got 11 to 25% less conductivity than in their own cells, and up to 22% of it counted as tunnelling, against under 1%.", "The crystal is taken as perfectly ordered, and any mixing of its elements on one kind of site, as in a solid solution, would usually lower the conductivity, and greatly if their masses differ widely.", "An element's sites are numbered in the order in which the structure lists them.", "The heat capacity and the diffusivity too are the vibrations' alone.", "Wavevectors q are in the reciprocal axes of the conventional cell.", "The values leave out spin–orbit coupling.", "The remaining notes are on the crystal's structure and ground state.", "In our tests on oxides, the gap in r²SCAN with a U missed measured ones by 0.5 eV on average, and was about as often too wide as too narrow.", "r²SCAN+U+rVV10 can choose the wrong magnetic order, or give one to a crystal that really has none."], "structure": {"cell": {"a": 5.066, "b": 8.775, "c": 8.939, "beta": 100.89}, "sites": [["Mn", "2a", 0, 0, 0], ["Mn", "4g", 0, 0.3331, 0], ["Mn", "4h", 0, 0.1667, 0.5], ["Sn", "2d", 0, 0.5, 0.5], ["O", "4i", 0.1824, 0, 0.6121], ["O", "4i", 0.3687, 0, 0.1058], ["O", "8j", 0.1319, 0.1666, 0.8955], ["O", "8j", 0.2149, 0.3225, 0.6121]], "relaxed_in": "r²SCAN+U+rVV10 (U = 1.7 eV on Mn)", "starting_structure": "a calculated one from the Alexandria database"}, "values": {"conductivity_W_per_m_K": 41, "conductivity_by_axis_W_per_m_K": {"a": 64, "b": 58, "c": 3.5}, "principal_conductivities_W_per_m_K": [1.3, 58, 64], "isotopically_pure_conductivity_W_per_m_K": 41, "conductivity_in_100_nm_grains_W_per_m_K": 26, "conductivity_by_axis_within_one_100_nm_grain_W_per_m_K": {"a": 40, "b": 37, "c": 2.2}, "frequency_below_which_heat_is_carried_in_100_nm_grains_cm-1": {"50%": 171, "90%": 328}, "percent_of_heat_by_the_lowest_three_branches_in_100_nm_grains": 17, "lattice_thermal_diffusivity_mm2_per_s": 15, "isochoric_heat_capacity_MJ_per_m3_K": 2.66, "heat_carriers": {"median_free_path_nm": 51, "median_speed_km_per_s": 4.8, "median_lifetime_ps": 9.5, "percent_of_heat_capacity_that_carries_half_the_heat": 4.6}, "heat_carriers_along_the_best_direction": {"median_speed_km_per_s": 4.2, "median_lifetime_ps": 9.0, "percent_of_heat_capacity_that_carries_half_the_heat": 3.0}, "heat_carriers_along_the_worst_direction": {"median_speed_km_per_s": 1.5, "median_lifetime_ps": 35, "percent_of_heat_capacity_that_carries_half_the_heat": 0.12}, "frequency_below_which_heat_is_carried_cm-1": {"50%": 151, "90%": 303}, "percent_of_heat_by_frequency_cm-1": {"0 to 50": 8, "50 to 100": 21, "100 to 150": 20, "150 to 200": 19, "200 to 250": 12, "250 to 300": 9, "300 to 350": 6, "350 to 400": 3, "over 400": 2}, "percent_of_heat_by_branch": {"1": 2, "2": 13, "3": 7, "4": 8, "5": 13, "6": 11, "7 to 54": 46}, "modes_that_carry_the_most_heat": [{"branch": 2, "at": "q = (0, 1/5, 1/5)", "equivalent_wavevectors": 4, "frequency_cm-1": 42, "speed_km_per_s": 5.2, "lifetime_ps": 60, "percent_of_heat": 1.6}, {"branch": 2, "at": "q = (0, 1/5, 0)", "equivalent_wavevectors": 2, "frequency_cm-1": 41, "speed_km_per_s": 5.3, "lifetime_ps": 90, "percent_of_heat": 1.4}, {"branch": 5, "at": "q = (1/7, 0, 0)", "equivalent_wavevectors": 2, "frequency_cm-1": 80, "speed_km_per_s": 8.2, "lifetime_ps": 27, "percent_of_heat": 1.3}, {"branch": 2, "at": "q = (1/7, 0, 0)", "equivalent_wavevectors": 2, "frequency_cm-1": 49, "speed_km_per_s": 5.1, "lifetime_ps": 65, "percent_of_heat": 1.2}, {"branch": 5, "at": "q = (1/7, 0, −1/5)", "equivalent_wavevectors": 2, "frequency_cm-1": 79, "speed_km_per_s": 8.1, "lifetime_ps": 26, "percent_of_heat": 1.1}, {"branch": 4, "at": "q = (0, 1/5, 0)", "equivalent_wavevectors": 2, "frequency_cm-1": 64, "speed_km_per_s": 8.3, "lifetime_ps": 28, "percent_of_heat": 1.1}, {"branch": 2, "at": "q = (1/7, 0, 1/5)", "equivalent_wavevectors": 2, "frequency_cm-1": 49, "speed_km_per_s": 5.0, "lifetime_ps": 54, "percent_of_heat": 0.7}, {"branch": 5, "at": "q = (1/7, 0, 1/5)", "equivalent_wavevectors": 2, "frequency_cm-1": 82, "speed_km_per_s": 7.9, "lifetime_ps": 21, "percent_of_heat": 0.7}], "heat_capacity_weighted_anharmonic_linewidth_percent_of_frequency": 0.65, "cubic_forces_at_classical_thermal_displacements_percent_of_harmonic": 13, "four_phonon_percent_of_heat_carrying_phonons_scattering": 5, "tunnelling_percent_of_conductivity": null}, "ground_state": {"method": "r²SCAN+U+rVV10", "program": "dft", "energy_above_hull_meV_per_atom": 140, "magnetic_order": "ferromagnetic"}, "notes_on_the_results": {"notes": ["The direction of the lowest principal value lies along the normal to a and b.", "The conductivity would be 7% higher without four-phonon scattering, and 10% lower in the relaxation-time approximation.", "Our own correction for the longest sound waves, which phono3py's mesh samples poorly, gives 6% of the conductivity.", "The grains' walls are taken to scatter every phonon. The conductivity in grains includes 0.82 W/(m K) of tunnelling, which was calculated again with the walls' scattering added to the modes' widths. The values by axis within one grain include tunnelling.", "By the fitted force constants, the lowest optical mode at Γ is 41 cm⁻¹, moving the atoms mostly along a, with 51% of its kinetic energy on Mn (24% on Mn2 and 15% on Mn3), 32% on O (13% on O3) and 17% on Sn; and the lowest mode of the waves that double the cell, at q = (0, 0, 1/2), is 25 cm⁻¹, moving the atoms mostly along a, with 37% of its kinetic energy on Sn, 34% on Mn (34% on Mn3) and 29% on O (19% on O4 and 10% on O1). Under 40 cm⁻¹ the fit can be off by tens of cm⁻¹, and can hide a weak instability. A mode can be low because its atoms are heavy, so these shares needn't show which atom is held most loosely.", "A separate calculation of its harmonic spectrum, by frozen waves, found no imaginary mode at its own wavevectors."]}, "run_times": {"this_property": ["Drawing of randomly displaced supercells: 1 s on 4 vCPUs (AMD EPYC).", "r²SCAN+U+rVV10 single point, 82 runs (spin-polarised): from 9 s (54 atoms, 2×2×2 k-mesh) to 2.0 min (90 atoms, 18 k-points) on 16 vCPUs, summing to 51 min.", "PBEsol+U single point (18 atoms, 48 k-points, spin-polarised): 17 s on 4 vCPUs (Intel Xeon).", "PBEsol+U relaxation, 3 runs (18 atoms, spin-polarised): from 5 s (42 k-points, 2 steps) to 23 s (192 k-points, 2 steps) on 16 vCPUs, summing to 42 s.", "PBEsol+U single point with band energies, 3 runs (18 atoms, 192 k-points, spin-polarised): from 22 s (bands at 17 k-points) to 28 s (bands at 42 k-points) on 16 vCPUs (Intel Xeon), summing to 75 s.", "PBEsol+U DFPT permittivity and Born charges with their ground state (18 atoms, 75 k-points, further k-points of its own for the field's response, spin-polarised): 64 s on 16 vCPUs (Intel Xeon).", "phono3py and FourPhonon, phonon Boltzmann transport with three-phonon scattering and randomly sampled four-phonon processes, after a fit of force constants to given forces (18 atoms, 350 three-phonon q-points): 5.8 min on 16 vCPUs (AMD EPYC).", "Together these used 16 vCPU-hours."]}}